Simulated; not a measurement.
{"formula": "K2Sc2PaSe6", "space_group": "C2/m", "property": "refractive index and optical absorption", "method": {"name": "r²SCAN+rVV10 by independent particles, moved to HSE06's gap, without excitons, local fields, phonons or spin–orbit coupling", "program": "dft", "known_error": "We have no test on magnets, and in our tests on 54 other crystals with direct gaps over 1.2 eV, it missed the refractive index measured below the gap by 3% on average."}, "notes": ["Spin–orbit coupling, which is left out, splits a partly filled f shell, and may change the gap and this spectrum markedly.", "The onsets share the error of HSE06's gap. We have no test on such magnets, and in our tests on four magnetic dioxides of actinides HSE06 missed the measured gap by 0.3 eV on average.", "Coordinates of k are in the reciprocal axes of the conventional cell.", "The remaining notes are on the crystal's structure and ground state.", "Few compounds of Pa have been made, so a missing competing phase is likelier than usual.", "A partly filled 5f shell has several states in r²SCAN, and a calculation can end in one that is up to 0.1 eV per atom above the lowest, with another gap and another ranking of the magnetic orders.", "r²SCAN puts the filled 5f levels of protactinium too high and the empty ones too low, so the real gap may be much wider than r²SCAN's.", "With spin–orbit coupling a gap in r²SCAN+rVV10 is usually too narrow, so it needn't be nearer the real one than the gap without.", "r²SCAN+rVV10 can choose the wrong magnetic order, or give one to a crystal that really has none."], "caution": "Some of these results are doubtful; see the notes after them.", "structure": {"cell": {"a": 6.918, "b": 12.065, "c": 8.018, "beta": 106.49}, "sites": [["K", "4g", 0, 0.164, 0], ["Sc", "4h", 0, 0.3331, 0.5], ["Pa", "2c", 0, 0, 0.5], ["Se", "4i", 0.2825, 0, 0.3007], ["Se", "8j", 0.2378, 0.1728, 0.6986]], "relaxed_in": "r²SCAN+rVV10", "starting_structure": "a calculated one from the Alexandria database"}, "values": {"refractive_index_at_long_wavelengths": 2.29, "electronic_permittivity": 5.24, "refractive_index_at_589_nm": 2.37, "refractive_index_at_589_nm_by_polarisation": {"perpendicular to the ab plane": 2.2, "along b": 2.46, "along a": 2.46}, "birefringence_at_long_wavelengths": 0.236, "birefringence_at_589_nm": 0.256, "abbe_number": null, "onset_of_direct_absorption_at_1_per_μm_eV": 1.85, "onset_above_band_gap_eV": 0.02, "onset_of_direct_absorption_at_10_per_μm_eV": 4.04, "direct_absorption_at_589_nm_per_μm": 6.8, "efficiency_of_an_ideal_solar_cell_0.5_μm_thick_by_direct_absorption_percent": 20.8}, "ground_state": {"method": "r²SCAN+rVV10", "program": "dft", "energy_above_hull_meV_per_atom": 7, "magnetic_order": "ferromagnetic", "kind_of_order_is_decided_in_this_method": false}, "notes_on_the_results": {"notes": ["Every transition is moved up by 1.37 eV, which makes the least direct gap 1.84 eV, as in HSE06. That is also its band gap, to within 0.02 eV.", "The transition across r²SCAN+rVV10's least direct gap, at the zone-boundary point k = (0.5, 0.5, −0.5), is weak: its Kane energy 2|p|²/m is 0.02 eV, as a mean over polarisations. The first transition at that point whose mean Kane energy is 1 eV or more lies 2.22 eV higher.", "Some polarisation reaches 1 per μm at 1.85 eV, but from 3.00 to 3.81 eV none does, and only at 3.91 eV do they all. The first polarisation lies along b and the last perpendicular to the ab plane, 90° apart. In between, the strongest absorption falls back to 0.10 per μm, at 3.08 eV.", "Up to 9 eV, the mean ε₂, smoothed by 0.1 eV, has peaks of 1.1 at 2.1 eV, 9.2 at 4.4 eV and 7.2 at 6.5 eV.", "Light of 589 nm lies above the direct gap, so the index there is the real part of a complex one, which we haven't tested and which can change fast with the wavelength. The mean index doesn't rise from 656 nm to 486, where it is 2.57 and 2.37, so it has no Abbe number.", "Sunlight (AM1.5G) offers 18.8 mA/cm² above the band gap of 1.83 eV, of which a film 500 nm thick on a mirror, with no reflection at its front, absorbs 14.8. With only the radiative loss of a perfect absorber with that gap, a film's efficiency would be 20.8%. That is as uncertain as the absorption near the edge.", "The shift exceeds the gap that it corrects, so the strength of the absorption near the edge is uncertain. Where that absorption is strong, the index is uncertain too, even at long wavelengths. In a magnet one shift for all transitions is crude, and those within an ion's own shell, which colour many such crystals, are missing. With Pa, spin–orbit coupling could lower the edge by anything from almost nothing to about 1.2 eV, and no value from this spectrum is corrected for that. If p, d or f levels of Pa form a band edge, spin–orbit coupling mixes them, which can brighten a weak or forbidden transition, though not one that parity forbids, and can shrink the spread between polarisations. r²SCAN+rVV10 misplaces the f levels of Pa, so the transitions from or to them are unreliable.", "A weaker band lies below the main absorption, and the onset at 1 per μm may be either's.", "The remaining notes are on the crystal's structure and ground state.", "The ground state's moments on protactinium are the spins alone, without the orbital moments that spin–orbit coupling brings. The real moments on protactinium, and their order, may be quite different, or they may vanish.", "The magnetic order is undecided, since the lowest states are too close to rank with confidence."]}, "run_times": {"this_property": ["HSE06 single point with band energies, 2 runs (11 atoms, 3×3×3 k-mesh, bands at 6 k-points, spin-polarised): 2.5 to 3.8 min each on 16 vCPUs (AMD EPYC).", "PBEsol+U single point, 2 runs (11 atoms, 12 k-points, spin-polarised): 20 s to 2.3 min each on 4 vCPUs (Intel Xeon).", "PBEsol+U search for the lowest filling of the orbitals (11 atoms, 12 k-points, spin-polarised, light settings): 84 s on 4 vCPUs (Intel Xeon).", "r²SCAN+rVV10 single point with independent-particle optics, 2 runs (11 atoms, 160 k-points, spin-polarised): 52 s (1 k-point for the optics, 37 empty bands) and 18 min (79 empty bands, k·p interpolation between the k-points) on 16 vCPUs.", "Together these used 7.1 vCPU-hours."]}}